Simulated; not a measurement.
{"formula": "CsCdNpSe3", "space_group": "Cmcm", "property": "magnetic ordering temperature, exchange couplings and magnons", "method": {"name": "r²SCAN+rVV10 fit to collinear orders' energies, with a classical Monte Carlo", "program": "The DFT code and UppASD 6.0.2", "known_error": "Our tests had too few crystals with such spins to give its error."}, "notes": ["These values belong to the calculated collinear order, which may well not be the real one, and another order would have others.", "The couplings are from the energies of collinear orders, with the relaxed crystal held. 12 runs were made, in cells of up to 24 atoms. The k-meshes have 12 to 24 points.", "The Curie–Weiss temperature is much rougher than an ordering temperature, and can have the wrong sign where couplings compete.", "With the same couplings, quantum spins S would have mean-field and Curie–Weiss temperatures (S + 1)/S times as large as these classical ones.", "The remaining notes are on the crystal's structure and ground state.", "A partly filled 5f shell has several states in r²SCAN, and a calculation can end in one that is up to 0.1 eV per atom above the lowest, with another gap and another ranking of the magnetic orders.", "The ground state's moments on neptunium are the spins alone, without the orbital moments that spin–orbit coupling brings. The real moments on neptunium, and their order, may be quite different, or they may vanish.", "r²SCAN puts the filled 5f levels of neptunium too high and the empty ones too low, so the real gap may be much wider than r²SCAN's.", "With spin–orbit coupling a gap in r²SCAN+rVV10 is usually too narrow, so it needn't be nearer the real one than the gap without.", "r²SCAN+rVV10 can choose the wrong magnetic order, or give one to a crystal that really has none."], "caution": "Some of these results are doubtful; see the notes after them.", "structure": {"cell": {"a": 4.356, "b": 15.743, "c": 11.317}, "sites": [["Cs", "4c", 0, 0.2575, 0.25], ["Cd", "4c", 0, 0.5417, 0.25], ["Np", "4a", 0, 0, 0], ["Se", "4c", 0, 0.9397, 0.25], ["Se", "8f", 0, 0.3769, 0.55]], "relaxed_in": "r²SCAN+rVV10", "starting_structure": "a calculated one from the Alexandria database"}, "values": {"curie_temperature_K": null}, "ground_state": {"method": "r²SCAN+rVV10", "program": "dft", "energy_above_hull_meV_per_atom": 0, "magnetic_order": "ferromagnetic", "kind_of_order_is_decided_in_this_method": false}, "notes_on_the_results": {"notes": ["Because of the f moments of Np, none of the figures below is given as a value.", "They are fitted to E = −Σ J e·e over pairs of unit vectors, so a positive J favours parallel spins. There are 4 couplings, out to 8.2 Å, which take in those of longer bonds. Of the couplings, 1 is too small to tell from none, and taken as none. The model lacks a coupling between spins two steps apart along a row of neighbours, at 8.7 Å, which no order in a merely doubled cell can show. The fit misses the energies by 0.21 meV per spin, where those energies span 4.1 meV per spin. So large a misfit could hide weak couplings that matter, so the results are rough. The spins are Np 4.0 μB, by the orders' net moments. Spin–orbit coupling is left out, and the functional describes the f moments of Np badly, so what follows may be far from the truth.", "The chief couplings in meV, each with the first atom's number of such neighbours: Np–Np +0.68 (2 at 4.36 Å), +1.26 (2 at 5.66 Å), −0.19 (4 at 7.14 Å).", "All of one atom's couplings add up to: Np +3.12 meV.", "In the model this order is stable against every small turn, so no spiral, canting or other order lies lower. But the coupling that the model lacks, two steps along a row, can turn such an order into a spiral, and usually lowers the ordering temperature. So a spiral isn't ruled out for the crystal.", "In a classical Monte Carlo (UppASD) it orders at 3.7 K, against 12 K in mean field. In one direction its order has next to no stiffness, since its layers or chains are hardly coupled or since couplings cancel, and a lone layer or chain of such spins never quite orders. So the Monte Carlo's figure is only an estimate: the temperature at which the order spreads across the finite sample that was simulated, or across one of its layers. Whether and where the real crystal orders would depend on its anisotropy and on quantum fluctuations, which are left out. The Curie–Weiss temperature is +12 K for these classical spins.", "Magnons, by UppASD's linear spin-wave theory without anisotropy: their band is 3.9 meV wide, and some spins twist almost freely, at least in one direction, so no stiffness is given for the long waves.", "The remaining notes are on the crystal's structure and ground state.", "The magnetic order is undecided, since the lowest states are too close to rank with confidence."]}, "run_times": {"this_property": ["r²SCAN+rVV10 single point, 5 runs (spin-polarised): from 2.9 min (12 atoms, 24 k-points) to 8.6 min (24 atoms, 12 k-points) on 4 vCPUs (Intel Xeon), summing to 29 min.", "r²SCAN+rVV10 single point, 7 runs (24 atoms, spin-polarised): from 62 s (12 k-points) to 7.5 min (15 k-points) on 16 vCPUs (Intel Xeon), summing to 24 min.", "UppASD, classical Heisenberg Monte Carlo temperature scan with the model's ground state and spin waves (2 spins and 8 couplings per cell, supercells of some thousands of spins): 22 s on 16 vCPUs (Intel Xeon).", "Together these used 8.3 vCPU-hours."]}}